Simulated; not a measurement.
{"formula": "Cu2CoTe3", "space_group": "C2/m", "property": "orbital make-up of the electronic states", "method": {"name": "r²SCAN, with Löwdin's projections of the states", "program": "our DFT code", "known_error": "In our tests on 61 crystals, our DFT code and VASP agreed within 0.05 eV on a centre and 1 point on a share nine times in ten, but another choice of orbitals often changes a share by 10 to 60% of itself, and typically moves a centre by 0.1 eV, or by 0.3 for an early metal's d and 0.7 for a metal's p."}, "notes": ["Our DFT code projects the states on free atoms' orbitals, made orthogonal by Löwdin's method, and our own script averages over energy, so counts and shares are approximate.", "A shell's centre is the mean energy of the middle 80% of its filled states, over all its element's atoms, and its marks are the means around their 10% and 90% points. Its count includes its share of the bonds, so a formally empty shell has one too.", "Energies are from the Fermi level, and states are counted down to −12 eV, or −17 for Te 5s and Te 5p. A shell may have gaps between its marks, so its centre is a mean and needn't be a level. Weight in a distant band can pull a mark far out, and the centre too.", "Densities of states are of both spins, and are converged to about 5%, except beside narrow peaks and in dips. Those at the Fermi level are averaged over about 0.1 eV, so beside a steep edge they take in its tail.", "The rest of the states lies in shells that aren't named, such as most elements' outer s, or in no orbital, as between the atoms. Most metals' empty p shells aren't projected on, so their neighbours' counts and shares take in part of that weight.", "These states are calculated without spin–orbit coupling, which would split Te 5p."], "caution": "The crystal's structure or ground state is in some doubt; see the notes after the results.", "structure": {"cell": {"a": 19.873, "b": 3.936, "c": 6.791, "beta": 95.71}, "sites": [["Cu", "4i", 0.0293, 0, 0.1672], ["Cu", "4i", 0.2871, 0, 0.5689], ["Co", "4i", 0.3348, 0, 0.9442], ["Te", "4i", 0.1018, 0, 0.8693], ["Te", "4i", 0.245, 0, 0.1995], ["Te", "4i", 0.4142, 0, 0.6525]], "relaxed_in": "r²SCAN", "starting_structure": "a calculated one from the Alexandria database"}, "values": {"filled_shells": {"Cu 3d": {"electrons_per_atom": 9.7, "centre_eV": -3.11, "lower_mark_eV": -4.3, "upper_mark_eV": -1.9}, "Co 3d": {"electrons_per_atom": 7.9, "centre_eV": -1.77, "lower_mark_eV": -3.6, "upper_mark_eV": -0.8}, "Te 5s": {"electrons_per_atom": 1.8, "centre_eV": -11.83, "lower_mark_eV": -13.1, "upper_mark_eV": -7.6}, "Te 5p": {"electrons_per_atom": 4.4, "centre_eV": -3.53, "lower_mark_eV": -6.1, "upper_mark_eV": -0.9}}, "states_at_the_fermi_level_per_eV_per_atom": 0.38, "mean_states_per_eV_per_atom_in_ranges_from_the_fermi_level": {"−1.5 to 0 eV": 0.83, "−0.3 to 0 eV": 0.39, "0 to 0.3 eV": 0.44, "0 to 1.5 eV": 0.52}, "shares_at_the_fermi_level_percent": {"Te 5p": 60, "Co 3d": 20, "Cu 3d": 15, "Te 5s": 1, "the rest": 5}, "states_at_the_fermi_level_per_eV_per_atom_of_its_element": {"Cu 3d": 0.17, "Co 3d": 0.45, "Te 5s": 0.007, "Te 5p": 0.46}}, "ground_state": {"method": "r²SCAN", "program": "our DFT code", "energy_above_hull_meV_per_atom": 99, "magnetic_order": "none", "kind_of_order_is_decided_in_this_method": false}, "notes_on_the_results": {"notes": ["Within 1.5 eV of the Fermi level the density of states, per eV and atom and averaged over about 0.1 eV, is highest (1.64) at −1.35 eV. Within 1.5 eV of the Fermi level it is lowest (0.38) at the Fermi level.", "The remaining notes are on the crystal's structure and ground state.", "The magnetic order is undecided, since the lowest states are too close to rank with confidence."]}, "run_times": {"this_property": ["Our DFT code, r²SCAN single point with density of states (12 atoms, 486 k-points, 2,890-point k-mesh for the density of states): 4.3 min on 16 vCPUs (Intel Xeon)."]}}